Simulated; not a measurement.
{"formula": "La2N2S", "space_group": "C2/c", "property": "quasiparticle band gap", "method": {"name": "G₀W₀ from r²SCAN with the DFT code's correction for the incomplete basis and the self-energy's off-diagonal terms, without phonons or spin–orbit coupling, but for the values that name the coupling", "program": "The DFT code, with the basis correction and the off-diagonal terms from", "known_error": "In our tests on 3 compounds of La or Th, G₀W₀ from r²SCAN with the basis correction and the off-diagonal terms missed 3 measured band gaps by 0.4 eV on average (by 7% in the median) and by 0.6 at worst, and was always too wide. Spin–orbit coupling was included in those tests."}, "notes": ["For the gap with spin–orbit coupling, each band edge is moved as the coupling moves it in r²SCAN.", "Coordinates of k are in the reciprocal axes of the conventional cell."], "structure": {"cell": {"a": 13.891, "b": 4.204, "c": 6.689, "beta": 101.44}, "sites": [["La", "8f", 0.1432, 0.2147, 0.146], ["N", "8f", 0.221, 0.366, 0.5303], ["S", "4e", 0, 0.7248, 0.25]], "relaxed_in": "r²SCAN", "starting_structure": "a calculated one from the Alexandria database"}, "values": {"band_gap_eV": 1.32, "gap_type": "indirect, but nearly direct", "valence_top_at": "near k = (0.97, 0.44, −0.01)", "conduction_bottom_at": "zone-boundary point k = (1, 0, 0)", "least_direct_gap_eV": 1.38, "least_direct_gap_at": "near k = (0.97, 0.44, −0.01)", "numerical_error_eV": 0.25, "quasiparticle_weight_at_valence_top": 0.74, "quasiparticle_weight_at_conduction_bottom": 0.78, "gap_between_the_same_states_in_r²SCAN_eV": 0.81, "gap_between_the_same_states_with_bare_exchange_eV": 7.2, "band_gap_with_spin_orbit_eV": 1.32, "least_direct_gap_with_spin_orbit_eV": 1.38}, "ground_state": {"method": "r²SCAN", "program": "dft", "energy_above_hull_meV_per_atom": 0, "band_gap_eV": 0.81, "magnetic_order": "none"}, "notes_on_the_results": {"notes": ["Other k-points, in another valley or along a flat band, lie so near an edge in energy that whether the gap is direct is too close to tell. Taken at face value, the valence band is 0.05 eV lower at a point near k = (0.75, 0.45, −0.25) than at a point near k = (0.97, 0.44, −0.01), and the conduction band is 0.05 eV higher at Γ than at the zone-boundary point k = (1, 0, 0).", "On 72 k-points, with the screening and the empty bands cut off at 100 eV, G₀W₀'s gap is an unconverged 1.15 eV between the two states that form the edges with the basis correction, but before the bands mix. Extrapolating the mesh, from 36 and 72 points, changes that by 0.00 eV. The DFT code's own correction for the incomplete basis, taken from two further runs on that finer mesh, one without it and one with it and with the program's own choice of bands and screening cutoff, changes it by +0.27 eV. The self-energy's off-diagonal terms, which let the bands mix, are from one more run on that mesh, with more bands, and change the gap by −0.10 eV. An edge lies between the mesh's points, where the correction is interpolated. The numerical error is about ±0.25 eV, mostly from the basis. The basis's share of that error isn't measured for this crystal, but is taken as 40% of the correction, and at least 0.25 eV. That of the mixing is taken as 1% of the gap.", "r²SCAN can mix the empty f levels of La with the d levels, which the off-diagonal terms can undo.", "The weights Z, the gaps between the same states and any remark on the bands' order are for the states before they mix.", "The compact f levels of La converge very slowly with the basis in GW, so where they form a band edge, the gap rests on the DFT code's correction for that basis, and may be off by a few tenths of an eV.", "Spin–orbit coupling changes r²SCAN's gap by under 0.02 eV.", "The quasiparticle equation is linearised, but for the off-diagonal terms' effect, which is the difference between its roots with and without them. The weights Z are from the runs without the basis correction.", "The DFT code gives the quasiparticle levels and their correction for the basis, and our own scripts extrapolate them in k-points and interpolate them onto a denser mesh of k-points."]}, "run_times": {"this_property": ["G₀W₀@r²SCAN quasiparticle energies with their ground state (10 atoms, 36 k-points, 473 bands, 100 eV screening cutoff): 71 s on 4 vCPUs (AMD EPYC).", "G₀W₀@r²SCAN quasiparticle energies with their ground state (10 atoms, 72 k-points, 473 bands, 100 eV screening cutoff): 81 s on 16 vCPUs (AMD EPYC).", "r²SCAN single point with band energies, 2 runs (10 atoms, 128 k-points): 11 s (bands at 2 k-points) and 14 s (bands at 27 k-points) on 4 vCPUs (AMD EPYC).", "G₀W₀@r²SCAN quasiparticle energies without the basis correction, with their ground state (10 atoms, 72 k-points, 473 bands, 100 eV screening cutoff): 4.1 min on 4 vCPUs (Intel Xeon).", "G₀W₀@r²SCAN quasiparticle energies with the basis correction, with their ground state (10 atoms, 72 k-points, 332 bands, 100 eV screening cutoff): 4.1 min on 4 vCPUs (Intel Xeon).", "G₀W₀@r²SCAN quasiparticle energies with the basis correction and off-diagonal terms, with their ground state (10 atoms, 72 k-points, 416 bands, 100 eV screening cutoff): 20 min on 4 vCPUs (Intel Xeon).", "r²SCAN+SOC single point with band energies (10 atoms, 80 k-points, with a search for the band edges over many further k-points): 19 s on 16 vCPUs (AMD EPYC).", "Together these used 2.5 vCPU-hours."]}}